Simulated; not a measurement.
{"formula": "Ba2TbNbO6", "space_group": "I4/m", "property": "the electronic and static permittivities, Born charges and optical vibrations at Γ", "method": {"name": "the dielectric response, starting from the crystal as relaxed in LDA", "program": "our DFT code", "run_in": "LDA", "as_run": ["Our DFT code calculated the response to a field and the vibrations at Γ by perturbation theory in LDA, for the relaxed crystal."], "by_quantity": ["birefringence: LDA, of the electrons alone, at long wavelengths; in size", "refractive index: LDA, of the electrons alone, at long wavelengths"], "in_general": "Perturbation theory gives the electronic permittivity and, except in most magnets, the Born charges. Where it can't take the ground state's functional, another stands in. Harmonic vibrations give the ions' part. Against measurements, r²SCAN's electronic permittivity was typically 5% off (HSE06's 2%), at worst 31% high or 66% low, and the top frequency 3%. Across 120 crystals, r²SCAN's static permittivity was typically 4% off below 20, and 21% above. Our DFT code gives the electrons' response and force constants. A repeat uses VASP. Our own scripts take slopes where runs give only forces or Berry phases, impose symmetry and sum rules, find the modes, and apply Gonze and Lee's formulas.", "caveats": ["Our PAW files hold the 4f electrons of Tb in the core, as those of a trivalent ion, so its 4f moments and levels are left out unless a method treats that shell by name."]}, "notes": ["Our DFT code calculated the response to a field and the vibrations at Γ by perturbation theory in LDA, for the relaxed crystal."], "structure": {"cell": {"a": 5.871, "c": 8.423}, "sites": [["Ba", "4d", 0, 0.5, 0.25], ["Tb", "2a", 0, 0, 0], ["Nb", "2b", 0, 0, 0.5], ["O", "4e", 0, 0, 0.2645], ["O", "8h", 0.2237, 0.3066, 0]], "relaxed_in": "LDA", "starting_structure": "a measured one from the Crystallography Open Database"}, "values": {"electronic_permittivity": 4.92, "static_permittivity": 42.0, "refractive_index": 2.218, "birefringence": 0.025, "lowest_optical_vibration_at_Γ_in_cm⁻¹": 32, "highest_vibration_at_Γ_without_the_longitudinal_shift_in_cm⁻¹": 805, "highest_vibration_at_Γ_with_the_longitudinal_shift_in_cm⁻¹": 805}, "notes_on_the_results": {"notes": ["Electronic permittivity ε∞, with the ions held: 4.88 in the plane of a and b and 4.99 along c, with a mean of 4.92. Well below the gap and above the vibrations, the mean gives a refractive index of 2.218, and the birefringence is 0.025, with the higher index for a field along c.", "Born charges in e, as means over directions: Ba +2.74, Tb +4.95, Nb +6.92, O1 −2.88 (principal values −4.74, −1.94 and −1.94), O2 −2.90 (principal values −4.69, −2.06 and −1.94).", "Static permittivity, with the ions free and the cell held: 44.6 in the plane of a and b and 36.9 along c, with a mean of 42.0. Of the 37.1 that the ions add to the mean, 12.9 comes from the vibration at 105 cm⁻¹ (kinetic energy 49% Ba and 35% O), 7.97 from that at 156 cm⁻¹ (47% O and 47% Tb) and 6.89 from that at 172 cm⁻¹ (58% O and 42% Tb). The polar vibrations' mean frequency, weighted by what each adds and taken over inverse squares, is 138 cm⁻¹.", "Optical vibrations at Γ, without the longitudinal shift, run from 32 to 805 cm⁻¹, and number 27. The lowest one's kinetic energy is 89% O and 11% Ba, and the highest one's 100% O. With the field that a long polar wave brings, the polar vibrations reach 702 cm⁻¹ at most, so the highest frequency is still the 805 of one that isn't polar."]}, "run_times": {"this_calculation": ["Our DFT code, LDA DFPT Γ-point phonons, permittivity and Born charges with their ground state (10 atoms, 4×4×4 k-mesh, 4×4×4 k-mesh for the field's response in a reduced basis, 288-point k-mesh for the sum of the electric susceptibility): 1.8 min on 4 vCPUs (AMD EPYC)."]}}